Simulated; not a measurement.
{"formula": "Ni3Pt", "space_group": "I4/mmm", "property": "phonon spectrum", "method": {"name": "harmonic phonons by finite displacements in r²SCAN", "program": "The DFT code for the forces and phonopy 4.13 for the interpolation, with our own scripts for the force constants and sums", "known_error": "In our tests on crystals that r²SCAN makes magnetic metals, the highest optical frequency at Γ, without any longitudinal shift, was typically 4% from the measured one and at worst 19% (12 crystals), but it gave a stable ferromagnet (hcp Co) a large imaginary mode in two programs."}, "notes": ["The force constants are from frozen waves at 13 distinct wavevectors, on a superlattice that is at least 14 Å across.", "The electrons are smeared by 0.15 eV, which weakens any anomaly that comes from the Fermi surface.", "The sums over the modes are given whether or not the crystal survives to each temperature, and leave out anharmonicity, thermal expansion, the electrons' part and the spins' part.", "The k-points can move a metal's low modes far: in our tests a denser mesh raised one by half in one metal, and made a large imaginary one real in another.", "The spectrum is that of this magnetic state, and weak moments that the real metal lacks could hide an instability.", "An instability that the Fermi surface causes between the calculated wavevectors could be missed, as could a weak one to a uniform strain.", "The Debye temperature is that of a Debye spectrum with the same mean frequency, and can lie far from the usual one, which rests on the sound waves.", "The dispersion's lines are in the reciprocal axes of the conventional cell, and run from Γ up to the wave that doubles the primitive cell. A point with * is interpolated, which is least sure for the lowest branches, and can make a real mode imaginary.", "Wavevectors q are in the reciprocal axes of the conventional cell.", "The values leave out spin–orbit coupling.", "The remaining notes are on the crystal's structure and ground state.", "r²SCAN can give a metal moments that are too large, or that the real one lacks, and can choose the wrong order."], "structure": {"cell": {"a": 3.629, "c": 7.211}, "sites": [["Ni", "2a", 0, 0, 0], ["Ni", "4d", 0, 0.5, 0.25], ["Pt", "2b", 0, 0, 0.5]], "relaxed_in": "r²SCAN", "starting_structure": "a calculated one from the Materials Project"}, "values": {"has_imaginary_modes": false, "highest_frequency_cm-1": 277, "optical_frequencies_at_gamma_cm-1": [151, 176, 176, 218, 218, 222, 227, 227, 261], "frequencies_at_zone_boundary_cm-1": {"q = (1/2, 1/2, 0)": [87, 90, 108, 135, 160, 166, 176, 211, 230, 242, 248, 277], "q = (1/2, 0, 1/2)": [94, 102, 132, 146, 175, 188, 206, 206, 218, 228, 233, 249], "q = (0, 0, 1)": [96, 96, 145, 158, 158, 176, 196, 196, 222, 243, 259, 259]}, "dispersion_cm-1": {"(ζ, 0, 0)": {"ζ = 0": [0, 0, 0, 151, 176, 176, 218, 218, 222, 227, 227, 261], "ζ = 1/4*": [62, 64, 103, 153, 172, 178, 208, 213, 213, 225, 244, 251], "ζ = 1/2": [95, 97, 124, 132, 165, 178, 190, 218, 220, 231, 232, 255], "ζ = 3/4*": [110, 113, 119, 158, 167, 190, 201, 204, 225, 242, 251, 252], "ζ = 1": [96, 96, 145, 158, 158, 176, 196, 196, 222, 243, 259, 259]}, "(ζ, ζ, 0)": {"ζ = 0": [0, 0, 0, 151, 176, 176, 218, 218, 222, 227, 227, 261], "ζ = 1/8*": [29, 48, 81, 154, 171, 180, 206, 216, 221, 225, 239, 256], "ζ = 1/4": [67, 86, 126, 149, 174, 177, 181, 202, 226, 229, 240, 259], "ζ = 3/8*": [88, 93, 124, 143, 166, 169, 185, 214, 218, 234, 244, 273], "ζ = 1/2": [87, 90, 108, 135, 160, 166, 176, 211, 230, 242, 248, 277]}, "(0, 0, ζ)": {"ζ = 0": [0, 0, 0, 151, 176, 176, 218, 218, 222, 227, 227, 261], "ζ = 1/4*": [37, 37, 57, 155, 176, 176, 214, 214, 225, 234, 234, 258], "ζ = 1/2": [65, 65, 106, 162, 172, 172, 207, 207, 228, 246, 246, 252], "ζ = 3/4*": [85, 85, 138, 165, 165, 168, 199, 199, 224, 247, 256, 256], "ζ = 1": [96, 96, 145, 158, 158, 176, 196, 196, 222, 243, 259, 259]}}, "density_of_states": {"bin_width_cm-1": 20, "percent_of_modes": [0, 0, 1, 3, 10, 7, 7, 5, 13, 10, 14, 13, 14, 2]}, "mean_frequency_cm-1": 179, "mean_frequency_by_element_cm-1": {"Ni": 196, "Pt": 125}, "debye_temperature_of_the_mean_frequency_K": 343, "widest_gap_cm-1": 0, "zero_point_energy_meV_per_atom": 33.2, "vibrational_free_energy_meV_per_atom": {"50 K": 33, "100 K": 30, "200 K": 13, "298 K": -14, "600 K": -140, "1000 K": -367}, "vibrational_entropy_J_per_K_mol_atoms": {"50 K": 2.2, "100 K": 9.2, "200 K": 22.1, "298 K": 31.1, "600 K": 47.9, "1000 K": 60.5}, "isochoric_heat_capacity_J_per_K_mol_atoms": {"50 K": 5.6, "100 K": 14.8, "200 K": 21.6, "298 K": 23.3, "600 K": 24.5, "1000 K": 24.8}, "isochoric_specific_heat_at_298_K_J_per_g_K": 0.251, "mean_on_site_force_constant_N_per_m": {"Ni": 141, "Pt": 214}, "rms_displacement_along_one_axis_at_298_K_Å": {"Ni": 0.07, "Pt": 0.062}, "rms_displacement_along_one_axis_at_0_K_Å": {"Ni": 0.04, "Pt": 0.028}, "rms_displacement_by_axis_at_298_K_Å": {"Ni": {"c": 0.07, "perpendicular to c": 0.07}, "Pt": {"c": 0.063, "perpendicular to c": 0.062}}}, "ground_state": {"method": "r²SCAN", "program": "dft", "energy_above_hull_meV_per_atom": 0, "magnetic_order": "ferromagnetic"}, "notes_on_the_results": {"notes": ["The zone's boundary is listed only where a wave doubles the cell. The softest mode there has 84% of its kinetic energy on Pt and 16% on Ni, and moves the atoms mostly along c. Pt moves furthest.", "The spectrum has no gap wider than 6 cm⁻¹.", "The forces are those of its calculated ferromagnetic order at 0 K."]}, "run_times": {"this_property": ["r²SCAN single point (4 atoms, 16×16×16 k-mesh, spin-polarised): 29 s on 4 vCPUs (AMD EPYC).", "r²SCAN single point, 42 runs (spin-polarised): from 52 s (4 atoms, 16×16×16 k-mesh) to 9.7 min (16 atoms, 1,024 k-points) on 16 vCPUs (AMD EPYC), summing to 4.1 h.", "phonopy, phonon spectrum and thermal properties from given force constants (4 atoms): 2 s on 4 vCPUs (AMD EPYC).", "phonopy, phonon density of states from given force constants (4 atoms): 3 s on 4 vCPUs (AMD EPYC).", "phonopy, phonon dispersion from given force constants (4 atoms): 2 s on 4 vCPUs (AMD EPYC).", "Together these used 66 vCPU-hours."]}}